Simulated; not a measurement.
{"formula": "Ca2Pt2In3Ga", "space_group": "Cm", "property": "Bader charges", "method": {"name": "r²SCAN, with Bader's analysis of the density", "program": "our DFT code", "known_error": "In our tests on over 100 crystals, our DFT code's and VASP's mean charges of an element differed by 0.01 e in the median, and by about 0.3 e at most, in perchlorates, where our DFT code's match a calculation with all the electrons."}, "notes": ["A Bader charge is not an oxidation state: in a salt it's usually smaller, and in an alloy it also counts how the atoms share the space.", "Our own script averages the atoms' charges, and gives any maximum of the density on a bond between two like atoms of a non-metal or metalloid to those atoms.", "Electrons between the atoms, as in an electride, count as an atom's unless the density has a maximum there.", "The values leave out spin–orbit coupling."], "structure": {"cell": {"a": 10.43, "b": 4.381, "c": 7.62, "beta": 90.83}, "sites": [["Ca", "2a", 0, 0, 0], ["Ca", "2a", 0.1386, 0, 0.5227], ["Pt", "2a", 0.2782, 0, 0.9879], ["Pt", "2a", 0.8486, 0, 0.5134], ["In", "2a", 0.4207, 0, 0.3027], ["In", "2a", 0.4337, 0, 0.7025], ["In", "2a", 0.71, 0, 0.1993], ["Ga", "2a", 0.7223, 0, 0.8091]], "relaxed_in": "r²SCAN", "starting_structure": "a calculated one from the Open Quantum Materials Database"}, "values": {"mean_charges_e": {"Ca": 1.4, "Pt": -1.58, "In": 0.09, "Ga": 0.09}, "mean_basin_volumes_Å3": {"Ca": 14.1, "Pt": 27.5, "In": 24.0, "Ga": 19.0}}, "ground_state": {"method": "r²SCAN", "program": "our DFT code", "energy_above_hull_meV_per_atom": 10, "magnetic_order": "none"}, "run_times": {"this_property": ["Our DFT code, r²SCAN single point with Bader charges (8 atoms, 540 k-points): 18 s on 16 vCPUs (AMD EPYC)."]}}